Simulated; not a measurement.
{"formula": "AgAlGeS4", "space_group": "I-4", "property": "large polarons", "method": {"name": "r²SCAN, by Fröhlich's model and Feynman's solution of it, from the band masses, the Born charges and the vibrations at Γ", "program": "dft", "known_error": "In our tests on six simple semiconductors and halides, the electrons' coupling lay within 20% of the value that follows from measurements in five (listed by Devreese, arXiv:cond-mat/0004497) and was half of it in CuCl (whose measured phonon we took from memory), and holes, edges of d or f bands and compounds of Pb, Bi or Po weren't tested."}, "notes": ["Masses are in electron masses, at the polar phonons' energy from each band edge, and α is the Fröhlich coupling. The model leaves out short-range forces, which can trap a carrier whatever its α.", "Here k is in the reciprocal vectors of the cell that is given.", "The remaining notes are on the crystal's structure and ground state.", "r²SCAN puts Cu's and Ag's filled d levels too high, so such a compound's gap is typically 0.6 to 1.1 eV too narrow, and can close."], "structure": {"cell": {"a": 5.74, "c": 9.655}, "sites": [["Ag", "2a", 0, 0, 0], ["Al", "2b", 0, 0, 0.5], ["Ge", "2c", 0, 0.5, 0.25], ["S", "8g", 0.2149, 0.2435, 0.3668]], "relaxed_in": "r²SCAN", "starting_structure": "a calculated one from the Alexandria database"}, "values": {"electron_frohlich_coupling": null, "electron_polaron_binding_meV": null, "electron_polaron_mass_m_e": null, "hole_frohlich_coupling": 1.51, "hole_polaron_binding_meV": 57, "hole_polaron_mass_m_e": 2.0, "mean_longitudinal_polar_phonon_meV": 37}, "ground_state": {"method": "r²SCAN", "program": "dft", "energy_above_hull_meV_per_atom": 8, "magnetic_order": "none"}, "notes_on_the_results": {"notes": ["ε∞ is 5.28 and ε₀ is 7.81, and 1/ε∞ − 1/ε₀, as a mean over directions, is 0.0615. The longitudinal polar modes that screen most lie between 8 and 58 meV. One mean stands for them only roughly.", "Electrons, at the zone-boundary point k = (0.5, 0.5, 0): the conductivity mass is 1.4, and α uses ⟨√m⟩² = 1.5. Summed over the polar modes, α is 1.51, and with a mean phonon of 37 meV the length √(ħ/2mω) is 8.4 Å. The polaron is bound by 57.0 meV, and its mass is 2.0. With the band's anisotropy, the coupling adds to the polaron's mass, to first order, as α = 1.82 would in a round band. By direction and band, the masses run from about 0.62 to 3.7 or more, so one mass stands for them only roughly. None of these numbers for the electrons counts as a value, since in r²SCAN another valley at the zone-boundary point k = (0, 0, 1), or a flat stretch of the band, lies within 0.05 eV of their edge, and the model leaves that out.", "Holes, at a point near k = (0.64, 0.06, 0): the conductivity mass is 1.5, and α uses ⟨√m⟩² = 1.5. Summed over the polar modes, α is 1.51, and with a mean phonon of 37 meV the length √(ħ/2mω) is 8.4 Å. The polaron is bound by 57.0 meV, and its mass is 2.0. With the band's anisotropy, the coupling adds to the polaron's mass, to first order, as α = 1.68 would in a round band.", "Each band within 0.12 eV of an edge is calculated out to 0.4 Å⁻¹ from it, and interpolated smoothly between the calculated directions. The conductivity mass is from the carriers' mean squared speed in those bands, by Boltzmann's weights. Their kT is set to two fifths of the phonons' energy, so that a parabolic band's current would be carried at that energy.", "For the coupling and the range of masses, a band is taken as a parabola in each direction, which understates α and the polaron's mass where it flattens further out. Where it doesn't reach the phonons' energy, the parabola is fitted where it comes nearest to that, and is rough. In the coupling, a split-off band counts by its Boltzmann factor at 300 K, or is left out if it's over 0.04 eV away and flat in some direction. A polaron's mass is the conductivity mass times the factor that Feynman's whole solution gives for the ellipsoid that best fits its band."]}, "run_times": {"this_property": ["r²SCAN DFPT Γ-point phonons, permittivity and Born charges with their ground state (7 atoms, 5×5×5 k-mesh, further k-points of its own for the field's response): 29 s on 16 vCPUs (Intel Xeon).", "r²SCAN single point with band energies, 5 runs (7 atoms, 4×4×4 k-mesh): from 8 s (bands at 6 k-points) to 54 s (bands at 197 k-points) on 4 vCPUs (Intel Xeon), summing to 98 s.", "Together these used 14 vCPU-minutes."]}}